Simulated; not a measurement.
{"formula": "Rb2MnTiS4", "space_group": "Fddd", "property": "electric field gradients and quadrupole couplings", "method": {"name": "r²SCAN+rVV10", "program": "dft", "known_error": "In our tests on 74 crystals, none a known magnet or with a U, 83 quadrupole couplings lay typically 10% from the measured ones, but small ones can be far off, and in four salts with nearly degenerate d orbitals Fe's Mössbauer splittings were mostly 1.6 to 3 times too large."}, "notes": ["The gradients are for atoms at rest. Vzz is the tensor's principal value of largest size. A coupling is the size of eQVzz/h, for the isotope's tabulated quadrupole moment Q (Stone, IAEA, INDC(NDS)-0833, 2021).", "The gradients are those of the magnetic state, whose order, uneven filling of the orbitals or slight distortion can give a site a gradient or an asymmetry that the structure's symmetry forbids. Where it makes a site's atoms differ, the largest is given. An NQR line leaves out the hyperfine field of that order, which would split it.", "The remaining notes are on the crystal's structure and ground state.", "Without a U, the gap in r²SCAN+rVV10 of a compound with moments on an open d shell can be several times too narrow.", "r²SCAN+rVV10 can choose the wrong magnetic order, or give one to a crystal that really has none."], "structure": {"origin_choice": 2, "cell": {"a": 5.81, "b": 13.29, "c": 23.426}, "sites": [["Rb", "16g", 0.125, 0.125, 0.3019], ["Mn", "8a", 0.125, 0.125, 0.125], ["Ti", "8b", 0.125, 0.125, 0.625], ["S", "32h", 0.113, 0.2768, 0.8219]], "relaxed_in": "r²SCAN+rVV10", "starting_structure": "a calculated one from the Alexandria database"}, "values": {"sites": {"Rb": {"Vzz_1e21_V_per_m2": 3.26, "asymmetry": 0.44, "isotope": "87Rb", "quadrupole_coupling_size_MHz": 10.5, "highest_NQR_line_MHz": 5.42}, "Mn": {"Vzz_1e21_V_per_m2": -3.91, "asymmetry": 0.35, "Vzz_axis": "along a", "isotope": "55Mn", "quadrupole_coupling_size_MHz": 31.2, "highest_NQR_line_MHz": 9.14}, "Ti": {"Vzz_1e21_V_per_m2": -2.26, "asymmetry": 0.43, "isotope": "49Ti", "quadrupole_coupling_size_MHz": 13.5, "highest_NQR_line_MHz": 2.83}, "S": {"Vzz_1e21_V_per_m2": 2.12, "asymmetry": 0.01, "isotope": "33S", "quadrupole_coupling_size_MHz": 3.56, "highest_NQR_line_MHz": 1.78}}}, "ground_state": {"method": "r²SCAN+rVV10", "program": "dft", "energy_above_hull_meV_per_atom": 30, "magnetic_order": "antiferromagnetic"}, "notes_on_the_results": {"notes": ["By Löwdin's projections, Mn's d orbitals hold 5.41 electrons, and dxy + dx²−y² − (dxz + dyz)/2 − dz² is −0.06, with z along the axis of Vzz. These counts move charge from anions to cations, so they compare only between sites with like neighbours, and to about 0.03 electron. A positive imbalance makes Vzz more positive, but uneven p orbitals, which aren't counted, often outweigh it."]}, "run_times": {"this_property": ["r²SCAN+rVV10 single point with electric field gradients (16 atoms, 120 k-points, spin-polarised): 35 s on 16 vCPUs (AMD EPYC).", "r²SCAN+rVV10 single point (16 atoms, 120 k-points, spin-polarised): 56 s on 16 vCPUs (AMD EPYC).", "Together these used 24 vCPU-minutes."]}}